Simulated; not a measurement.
{"material": "amorphous SiO₂/largely crystalline HfO₂ with an oxide layer of 75% Pa and 25% Ga", "family": "dipole layers between amorphous silica and largely crystalline hafnia", "design": {"dopant": "Pa", "codopant": "Ga", "share": 25}, "added_cations_1e14_per_cm2": {"Ga": 1.81, "Pa": 5.44}, "method": "Learned potentials made this structure. NEP89 quenched the two films, and PET-MAD relaxed them, and then, with every mass set to 25 u, melted the middle of the stack at 5000 K, held it at 3200 K for 4.5 ps, cooled it to 1400 K in 9 ps and then to 100 K, and relaxed it. r²SCAN at 500 eV (PAW, Γ point, dipole correction) then relaxed it for up to 12 steps, towards 0.12 eV/Å. Atoms tagged 0 stayed where the potentials put them, and those tagged 2 moved as one body. The undoped stacks' and crystalline oxides' values were calculated beforehand in the DFT code, with the same PAW files. A threshold shift is the vacuum step of a blank, which is the same stack with a layer of HfO₂, less this stack's.", "check_against_measurements": "This method missed its check: for six elements, differences between mean shifts were 0.32 V off, where 0.25 was allowed and predicting no change gives 0.44. That supports a large change's direction, and not its size. The other quantities are unchecked. No measured shift was compared for Ga. No measured shift was compared for Pa.", "limits": "There is no silicon channel, gate metal or fixed charge, and the layer was put at the interface by hand. The potentials have no explicit long-range electrostatics. PET-MAD's energies favour large dipoles more than r²SCAN's do, so it probably exaggerates differences between layers. The slab's free faces can set its gap. The melt's height is fixed by an assumed volume for each oxide, which the added thickness mostly repeats.", "note": "This is one small glass. Its step scatters from glass to glass by 0.6 to 1.2 V, depending on the layer, so only the mean of many is a prediction. A state's shares are as the DFT code divides it among the atoms, and another division would give other shares.", "zero_of_the_shifts": "The blank only adds HfO₂ to HfO₂, which should shift nothing, yet its vacuum step lies 0.26 ± 0.05 V from that of the stack with no layer, for an unknown cause. So the zero of these shifts is unsure by about that much, and those from the blank were mostly more negative than the measured ones. This layer's mean shift is negative from the blank and positive from the stack with no layer, so the calculation doesn't show which way it moves a threshold.", "threshold_shift_of_all_cells_V": {"mean": -0.136, "standard_error": 0.065, "cells": 128, "mean_from_the_stack_with_no_layer": 0.129}, "r2SCAN": {"vacuum_step_hafnia_less_silica_eV": -0.852, "slab_gap_eV": 2.264, "highest_filled_state_shares": {"O": 0.95, "Si": 0.0, "Hf": 0.05, "Pa": 0.0, "Ga": 0.0}, "lowest_empty_state_shares": {"O": 0.09, "Si": 0.0, "Hf": 0.0, "Pa": 0.91, "Ga": 0.0}, "threshold_shift_V": -0.793, "largest_force_left_eV_per_angstrom": 0.109, "dopants": {"Ga": {"effective_coordination_number": 3.93, "oxygen_bond_angstrom": 1.841, "share_of_its_oxygens_on_Si": 0.38, "share_of_its_oxygens_on_Hf": 0.38}, "Pa": {"effective_coordination_number": 5.13, "oxygen_bond_angstrom": 2.17, "share_of_its_oxygens_on_Si": 0.23, "share_of_its_oxygens_on_Hf": 0.5}}, "Si_O_Si_bridges": 43, "oxygens_on_one_Si": 10, "O_O_bonds": 0}, "structure_from_the_learned_potentials": {"cell_angstrom": [10.5, 10.5, 29.0], "elements": "O Si Si O O Si Si O O Si O O Si O O O O O Si O O O O O O O O O Si O O Si O O O Si Si O O O Si O O O Si O O Si O O Si Si Si O Si O O O O Si O O Si Si Si O Si Si O O O O O O Hf O Hf Hf O O O O Hf Hf O Hf O O O O O O Hf Hf O O Hf Hf O O Hf O O Hf Hf O O O O Hf Hf O O Hf O O Hf O O O O O Hf O O Hf O Hf O Hf O O O O Hf O O O Hf O O O O Hf Pa Ga O O Pa O O O O Pa O Pa Ga O Pa O O O O O Pa O O O O O", "tags": "01110100000101101000111101010101000000001111011110100011100101011101100111221122212122111222121122112212222111121121112212121211122222121122112111111111111111111111111111", "positions_angstrom": [[0.079, 10.281, 7.412], [4.871, 2.018, 13.435], [8.43, 5.342, 10.722], [1.016, 3.336, 9.535], [1.404, 2.57, 7.208], [7.124, 3.463, 8.843], [5.028, 10.358, 6.777], [2.867, 2.865, 5.098], [10.083, 4.404, 7.432], [9.795, 4.608, 5.821], [2.537, 8.238, 8.181], [8.414, 4.15, 9.566], [1.362, 2.436, 5.587], [1.865, 4.714, 12.394], [5.595, 0.193, 10.837], [9.0, 10.304, 5.253], [8.537, 6.723, 9.826], [5.268, 10.115, 8.356], [1.043, 3.939, 8.008], [8.203, 4.44, 5.469], [8.673, 9.286, 9.208], [0.618, 7.471, 12.451], [4.488, 2.741, 10.35], [1.98, 0.85, 10.272], [4.459, 1.349, 6.473], [0.343, 2.241, 11.811], [0.972, 0.906, 5.197], [3.688, 9.157, 10.19], [0.024, 10.211, 5.775], [4.542, 4.956, 11.769], [4.045, 9.175, 6.244], [5.762, 1.775, 10.738], [6.815, 3.069, 7.252], [0.403, 8.743, 5.254], [2.076, 5.134, 7.614], [9.358, 0.05, 8.465], [3.682, 5.298, 7.835], [0.218, 3.483, 5.06], [10.279, 6.094, 5.371], [7.656, 1.917, 5.134], [3.42, 4.593, 12.893], [8.115, 8.366, 11.76], [2.169, 5.586, 16.747], [7.231, 5.607, 11.796], [0.621, 7.326, 5.994], [3.696, 5.291, 9.442], [6.064, 2.165, 12.296], [5.209, 9.493, 9.826], [6.296, 8.294, 9.934], [2.228, 7.192, 5.783], [3.724, 9.485, 13.343], [4.264, 2.882, 5.944], [7.805, 0.562, 5.998], [8.265, 0.832, 7.544], [0.699, 1.881, 10.252], [6.919, 2.081, 9.675], [6.026, 4.552, 9.364], [6.435, 10.212, 5.994], [4.238, 3.925, 7.202], [2.271, 9.793, 10.676], [4.31, 6.599, 7.082], [1.144, 6.374, 9.752], [3.308, 7.849, 6.792], [4.706, 4.37, 10.272], [1.16, 7.723, 8.889], [9.95, 1.111, 9.548], [7.058, 3.302, 5.682], [7.932, 8.192, 10.164], [2.442, 9.67, 12.294], [5.545, 3.432, 5.065], [0.199, 7.421, 7.578], [7.384, 9.078, 14.208], [0.316, 4.668, 15.197], [9.247, 9.266, 18.122], [4.182, 3.826, 22.414], [0.3, 3.828, 23.889], [5.24, 9.236, 19.736], [4.112, 5.644, 16.072], [5.597, 5.58, 21.931], [3.068, 5.575, 22.126], [2.742, 0.324, 23.937], [6.386, 8.985, 18.053], [6.845, 2.074, 23.515], [0.027, 1.988, 19.67], [8.319, 5.576, 22.126], [6.846, 9.074, 23.515], [3.697, 3.494, 16.2], [9.846, 5.239, 18.042], [7.171, 6.542, 19.066], [7.991, 7.324, 23.938], [5.551, 3.828, 23.886], [5.594, 2.078, 21.929], [1.763, 3.609, 16.586], [1.597, 9.073, 23.516], [5.358, 5.412, 17.7], [9.638, 3.692, 20.29], [1.596, 5.574, 23.517], [4.183, 7.326, 22.416], [8.738, 2.665, 14.082], [8.41, 7.129, 16.586], [1.596, 2.075, 23.514], [0.3, 0.328, 23.888], [1.442, 10.42, 17.316], [9.433, 3.825, 22.414], [9.432, 7.327, 22.415], [0.3, 7.33, 23.891], [0.346, 2.079, 21.931], [0.604, 8.088, 15.332], [9.443, 0.342, 20.27], [6.533, 7.16, 17.18], [5.476, 5.484, 19.767], [3.069, 9.074, 22.126], [6.863, 0.49, 16.207], [8.753, 5.436, 19.686], [7.992, 0.324, 23.937], [4.448, 0.467, 13.465], [2.829, 8.957, 16.692], [4.451, 3.861, 20.343], [2.741, 7.322, 23.939], [3.068, 2.077, 22.125], [6.713, 0.342, 19.762], [8.318, 9.076, 22.126], [2.965, 0.832, 18.656], [2.742, 3.824, 23.94], [1.541, 2.577, 18.298], [9.432, 0.326, 22.413], [4.273, 0.498, 20.309], [5.863, 2.322, 19.828], [3.937, 0.407, 16.749], [4.181, 0.326, 22.414], [5.55, 0.33, 23.887], [0.347, 5.58, 21.932], [8.318, 2.076, 22.125], [5.55, 7.329, 23.89], [7.791, 0.242, 18.067], [0.346, 9.079, 21.93], [4.865, 8.388, 12.928], [6.793, 2.156, 17.983], [6.847, 5.574, 23.516], [5.597, 9.078, 21.932], [4.659, 7.32, 20.24], [7.021, 4.114, 19.929], [7.992, 3.824, 23.939], [5.245, 1.89, 16.659], [7.785, 0.687, 14.255], [0.835, 5.98, 11.452], [1.025, 8.944, 10.014], [8.757, 6.842, 13.899], [0.212, 9.07, 19.503], [3.502, 9.326, 18.667], [1.431, 0.467, 19.923], [9.477, 10.472, 15.385], [0.932, 2.179, 15.347], [0.03, 3.419, 13.517], [4.274, 7.557, 16.723], [9.848, 8.633, 13.49], [0.136, 0.863, 16.453], [9.592, 7.254, 20.252], [6.713, 7.191, 13.286], [9.76, 4.998, 11.655], [3.599, 2.993, 13.22], [5.742, 2.362, 14.736], [1.246, 7.866, 18.003], [3.682, 5.534, 14.132], [10.442, 6.638, 16.602], [4.359, 2.281, 18.465], [9.557, 1.479, 17.886], [6.07, 6.406, 15.229], [9.172, 0.066, 12.812], [3.036, 9.159, 14.744]]}, "structure_after_r2SCAN": {"cell_angstrom": [10.5, 10.5, 29.0], "elements": "O Si Si O O Si Si O O Si O O Si O O O O O Si O O O O O O O O O Si O O Si O O O Si Si O O O Si O O O Si O O Si O O Si Si Si O Si O O O O Si O O Si Si Si O Si Si O O O O O O Hf O Hf Hf O O O O Hf Hf O Hf O O O O O O Hf Hf O O Hf Hf O O Hf O O Hf Hf O O O O Hf Hf O O Hf O O Hf O O O O O Hf O O Hf O Hf O Hf O O O O Hf O O O Hf O O O O Hf Pa Ga O O Pa O O O O Pa O Pa Ga O Pa O O O O O Pa O O O O O", "tags": "01110100000101101000111101010101000000001111011110100011100101011101100111221122212122111222121122112212222111121121112212121211122222121122112111111111111111111111111111", "positions_angstrom": [[0.079, 10.281, 7.412], [4.724, 2.114, 13.405], [8.364, 5.391, 10.727], [0.997, 3.354, 9.534], [1.404, 2.57, 7.208], [7.101, 3.477, 8.847], [5.028, 10.358, 6.777], [2.867, 2.865, 5.098], [10.083, 4.404, 7.432], [9.795, 4.608, 5.821], [2.537, 8.238, 8.181], [8.375, 4.182, 9.584], [1.362, 2.436, 5.587], [1.801, 4.895, 12.426], [5.557, 0.216, 10.833], [9.0, 10.304, 5.253], [8.51, 6.76, 9.818], [5.268, 10.115, 8.356], [1.043, 3.939, 8.008], [8.203, 4.44, 5.469], [8.644, 9.298, 9.2], [0.382, 7.637, 12.366], [4.428, 2.763, 10.317], [1.957, 0.896, 10.284], [4.459, 1.349, 6.473], [0.333, 2.303, 11.822], [0.972, 0.906, 5.197], [3.642, 9.196, 10.201], [0.024, 10.211, 5.775], [4.494, 4.992, 11.751], [4.045, 9.175, 6.244], [5.695, 1.8, 10.723], [6.815, 3.069, 7.252], [0.403, 8.743, 5.254], [2.076, 5.134, 7.614], [9.358, 0.05, 8.465], [3.682, 5.298, 7.835], [0.218, 3.483, 5.06], [10.279, 6.094, 5.371], [7.656, 1.917, 5.134], [3.365, 4.719, 12.885], [8.033, 8.434, 11.74], [2.111, 5.794, 16.688], [7.154, 5.68, 11.766], [0.621, 7.326, 5.994], [3.68, 5.334, 9.436], [5.95, 2.218, 12.286], [5.164, 9.514, 9.829], [6.24, 8.301, 9.929], [2.228, 7.192, 5.783], [3.572, 9.581, 13.369], [4.264, 2.882, 5.944], [7.805, 0.562, 5.998], [8.265, 0.832, 7.544], [0.669, 1.914, 10.263], [6.881, 2.105, 9.692], [5.987, 4.558, 9.347], [6.435, 10.212, 5.994], [4.238, 3.925, 7.202], [2.217, 9.831, 10.664], [4.31, 6.599, 7.082], [1.143, 6.415, 9.767], [3.308, 7.849, 6.792], [4.667, 4.392, 10.261], [1.154, 7.745, 8.88], [9.934, 1.117, 9.559], [7.058, 3.302, 5.682], [7.877, 8.22, 10.147], [2.322, 9.699, 12.285], [5.545, 3.432, 5.065], [0.199, 7.421, 7.578], [7.312, 9.225, 14.132], [0.296, 4.837, 15.124], [9.224, 9.543, 18.103], [4.142, 4.124, 22.378], [0.261, 4.127, 23.852], [5.184, 9.522, 19.734], [4.07, 5.874, 16.071], [5.558, 5.879, 21.895], [3.028, 5.874, 22.09], [2.702, 0.623, 23.9], [6.347, 9.267, 18.064], [6.806, 2.373, 23.478], [-0.021, 2.278, 19.631], [8.28, 5.875, 22.09], [6.807, 9.373, 23.478], [3.662, 3.716, 16.184], [9.799, 5.486, 18.018], [7.115, 6.826, 19.061], [7.952, 7.623, 23.902], [5.511, 4.127, 23.85], [5.555, 2.377, 21.892], [1.734, 3.811, 16.542], [1.557, 9.372, 23.48], [5.314, 5.656, 17.682], [9.592, 3.975, 20.25], [1.557, 5.873, 23.48], [4.144, 7.624, 22.379], [8.706, 2.831, 14.058], [8.342, 7.357, 16.595], [1.557, 2.373, 23.478], [0.261, 0.627, 23.851], [1.364, 10.66, 17.332], [9.394, 4.124, 22.378], [9.393, 7.626, 22.378], [0.26, 7.629, 23.854], [0.306, 2.378, 21.894], [0.356, 8.218, 15.177], [9.389, 0.622, 20.191], [6.482, 7.433, 17.193], [5.417, 5.767, 19.755], [3.029, 9.373, 22.09], [6.857, 0.726, 16.209], [8.706, 5.718, 19.669], [7.952, 0.623, 23.901], [4.265, 0.582, 13.427], [2.772, 9.173, 16.763], [4.395, 4.148, 20.297], [2.702, 7.621, 23.902], [3.028, 2.376, 22.089], [6.658, 0.623, 19.786], [8.279, 9.375, 22.09], [2.91, 1.113, 18.654], [2.703, 4.123, 23.904], [1.512, 2.855, 18.285], [9.393, 0.625, 22.377], [4.216, 0.793, 20.278], [5.809, 2.615, 19.81], [3.881, 0.64, 16.754], [4.142, 0.625, 22.377], [5.51, 0.628, 23.851], [0.308, 5.879, 21.896], [8.279, 2.375, 22.088], [5.51, 7.627, 23.853], [7.745, 0.514, 18.12], [0.307, 9.377, 21.894], [4.742, 8.504, 12.981], [6.762, 2.407, 17.981], [6.808, 5.873, 23.48], [5.558, 9.377, 21.895], [4.605, 7.611, 20.208], [6.972, 4.397, 19.908], [7.953, 4.123, 23.902], [5.196, 2.109, 16.661], [7.649, 0.884, 14.225], [0.739, 6.121, 11.465], [0.992, 9.002, 9.95], [8.562, 7.002, 13.891], [0.186, 9.344, 19.451], [3.41, 9.584, 18.7], [1.362, 0.739, 19.903], [9.438, 10.687, 15.239], [0.897, 2.36, 15.32], [-0.003, 3.543, 13.489], [4.234, 7.792, 16.737], [9.645, 8.806, 13.444], [0.052, 1.037, 16.403], [9.57, 7.562, 20.195], [6.585, 7.302, 13.29], [9.705, 5.055, 11.661], [3.464, 3.11, 13.209], [5.62, 2.464, 14.688], [1.169, 8.105, 17.841], [3.705, 5.666, 14.103], [10.359, 6.794, 16.521], [4.311, 2.544, 18.431], [9.52, 1.74, 17.819], [5.995, 6.626, 15.233], [8.886, 0.268, 12.732], [2.89, 9.3, 14.782]]}, "run_times": ["melt and quench of 2 cells with the learned potential PET-MAD, 64 runs (170 atoms): 2,707 to 6,638 s each on 4 vCPUs (AMD EPYC, Intel Xeon).", "r²SCAN relaxation, 128 runs (170 atoms): 291 to 1,567 s each on 16 vCPUs (AMD EPYC, Intel Xeon).", "HSE06 single point, 4 runs (170 atoms): 476 to 1,054 s each on 16 vCPUs (AMD EPYC, Intel Xeon)."]}